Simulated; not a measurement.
{"formula": "ZrFeZn", "space_group": "Imma", "property": "relaxed structure and formation energy", "method": {"name": "r²SCAN", "program": "dft", "known_error": "On magnetic metals in our tests, it missed measured formation enthalpies by 0.08 eV per atom and volumes by 2% on average. Its competing phases and elements may have used any of our builds. Put on one zero, their energies agreed within 0.13 meV per atom in nine of ten, but about one magnetic run in fifty ended in another state."}, "notes": ["A learned potential took the relaxation's first steps, and DFT finished it. No distortion of lower symmetry was looked for, except any that an order of spins or orbitals brings, so the crystal may be unstable against one.", "The hull is built from a list of measured and predicted phases of these elements, in the same method. Most of those were relaxed by a learned potential and then loosely by DFT, which in a few left the potential's cell as it was.", "In our tests the cohesive energies of 22 transition metals missed by 0.4 eV per atom on average, and a compound carries its elements' errors in proportion.", "The states at the Fermi level are averaged over about 0.1 eV.", "The formation energy is relative to ω-Zr (lower in r²SCAN than its usual form), ferromagnetic bcc Fe and hcp Zn.", "Our list of phases has no other structure of this formula, so none was compared.", "r²SCAN puts the magnetic metals Cr, Fe and Co too low in energy beside many of their compounds, so one that has been made can seem unstable, most of all where that element is among its competing phases. In our tests, the formation energies of CoSb, Co₂P, Zr₂Co, HfCo₂, FeGe, FeSi and Cr₃Si lay about 0.1 to 0.2 eV per atom above measured ones, but those of Pt's alloys with Cr or Fe (CrPt₃, FePt, FePt₃ and Fe₃Pt) lay about as far below.", "r²SCAN can give a metal moments that are too large, or that the real one lacks, and can choose the wrong order."], "values": {"formation_energy_eV_per_atom": -0.181, "energy_above_hull_meV_per_atom": 106, "cohesive_energy_eV_per_atom": 4.12, "band_gap_eV": 0.0, "states_at_fermi_level_per_eV_per_atom": 0.7, "unenhanced_sommerfeld_coefficient_mJ_per_K2_per_mol_of_atoms": 1.64, "density_g_per_cm3": 7.43, "volume_Å3_per_atom": 15.82, "magnetic_order": "ferrimagnetic", "kind_of_order_is_decided_in_this_method": true, "net_moment_μB_per_formula_unit": 1.41, "dimensions_of_bonding": 3, "is_polar": false, "nearest_neighbours_Å": {"Fe–Fe": 2.53, "Zn–Zn": 2.56, "Zr–Zn": 2.97}, "neighbours": {"Zr": "6 Zn (4 at 2.97 and 2 at 3.05 Å), 6 Fe (2 at 2.99 and 4 at 3.01 Å) and 4 Zr (2 at 3.12 and 2 at 3.16 Å)", "Fe": "2 Fe at 2.53 Å, 4 Zn at 2.57 Å and 6 Zr (2 at 2.99 and 4 at 3.01 Å) [icosahedron]", "Zn": "2 Zn at 2.56 Å, 4 Fe at 2.57 Å and 6 Zr (4 at 2.97 and 2 at 3.05 Å) [icosahedron]"}, "lowest_mixture_of_other_formulas": [{"formula": "ZrFe2", "space_group": "Fd-3m", "share_of_atoms": 0.5, "formation_energy_eV_per_atom": -0.199, "structure_is_from": "the Materials Project"}, {"formula": "ZrZn2", "space_group": "Fd-3m", "share_of_atoms": 0.5, "formation_energy_eV_per_atom": -0.374, "structure_is_from": "the Materials Project"}], "energy_above_that_mixture_meV_per_atom": 106}, "structure": {"cell": {"a": 5.062, "b": 5.127, "c": 7.315}, "sites": [["Zr", "4e", 0, 0.25, 0.621], ["Fe", "4c", 0.25, 0.25, 0.25], ["Zn", "4a", 0, 0, 0]], "relaxed_in": "r²SCAN", "before_relaxation": {"source": "a calculated one from the Alexandria database", "space_group": "Imma", "cell": {"a": 5.071, "b": 5.152, "c": 7.166}, "sites": [["Zr", "4e", 0, 0.25, 0.6165], ["Fe", "4c", 0.25, 0.25, 0.25], ["Zn", "4a", 0, 0, 0]]}}, "run_times": {"relaxation_and_ground_state": ["The learned potential PET-OMat, first guess at the structure, which DFT may not use (6 atoms): 11 s on 4 vCPUs (AMD EPYC).", "r²SCAN single point, 2 runs (6 atoms, spin-polarised): 10 s (5×5×5 k-mesh) and 48 s (480 k-points, light settings) on 4 vCPUs (Intel Xeon).", "r²SCAN relaxation, 7 runs (spin-polarised): from 13 s (6 atoms, 10×10×10 k-mesh, 4 steps) to 74 s (24 atoms, 120 k-points, 5 steps) on 16 vCPUs, summing to 3.5 min.", "r²SCAN single point, 5 runs (6 atoms, light settings): from 10 s (480 k-points) to 30 s (480 k-points, spin-polarised) on 4 vCPUs (Intel Xeon), summing to 94 s.", "r²SCAN single point, 12 runs (spin-polarised): from 5 s (12 atoms, 240 k-points, light settings) to 69 s (24 atoms, 256 k-points) on 16 vCPUs, summing to 3.9 min.", "r²SCAN single point with band energies (6 atoms, 1,024 k-points, bands at 371 k-points, spin-polarised): 20 s on 16 vCPUs (AMD EPYC).", "Together these used 2.2 vCPU-hours."]}}